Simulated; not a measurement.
{"formula": "Ca4LaY3Se8", "space_group": "R-3m", "property": "plasma frequency and Fermi velocity", "method": {"name": "r²SCAN+rVV10", "program": "The DFT code and BoltzTraP2 26.3.1", "known_error": "In our tests on 28 metals, its plasma frequencies missed the measured ones by 13% in the median and were mostly too high, most of all in the magnets Fe and FeSn, at 1.7 and 2.6 times the measured."}, "notes": ["BoltzTraP2 interpolated the bands from 3009 irreducible k-points. The sums over the Fermi surface are at 300 K, without spin–orbit coupling. The plasma frequency is Drude's, unscreened. All electrons are taken to have one mean free path λ, which isn't calculated. Correlations that make electrons heavier are left out."], "structure": {"cell": {"a": 8.239, "c": 20.473}, "sites": [["Ca", "3a", 0, 0, 0], ["Ca", "9e", 0.5, 0, 0], ["La", "3b", 0, 0, 0.5], ["Y", "9d", 0.5, 0, 0.5], ["Se", "6c", 0, 0, 0.2486], ["Se", "18h", 0.1622, 0.8378, 0.0826]], "relaxed_in": "r²SCAN+rVV10", "starting_structure": "a calculated one from the Alexandria database"}, "values": {"plasma_frequency_eV": 4.03, "rms_fermi_velocity_1e5_m_per_s": 6.47, "resistivity_times_mean_free_path_1e-16_ohm_m2": 20.5, "lowest_plasma_frequency_eV": 3.31, "highest_plasma_frequency_eV": 4.35, "resistivity_times_mean_free_path_along_best_axis_1e-16_ohm_m2": 17.9, "resistivity_times_mean_free_path_along_worst_axis_1e-16_ohm_m2": 28.6}, "ground_state": {"method": "r²SCAN+rVV10", "program": "dft", "energy_above_hull_meV_per_atom": 34, "magnetic_order": "none"}, "notes_on_the_results": {"notes": ["The plasma frequency is 4.35 eV in the ab plane and 3.31 along c, with a root mean square of 4.03. On their own k-mesh, these sums have 0.37 states per eV and atom at the Fermi level.", "The resistivity times λ is 17.9 × 10⁻¹⁶ Ω m² in the ab plane and 28.6 along c, with a harmonic mean of 20.5."]}, "run_times": {"this_property": ["r²SCAN+rVV10 single point with band energies, 12 runs (16 atoms, 5×5×5 k-mesh): from 10 s (bands at 32 k-points) to 2.3 min (bands at 1,505 k-points) on 16 vCPUs, summing to 11 min.", "BoltzTraP2, band interpolation and Boltzmann transport, 6 runs (16 atoms, 6 bands): from 3 s (65 irreducible k-points) to 52 s (3,009 irreducible k-points) on 4 vCPUs, summing to 76 s.", "Together these used 3.1 vCPU-hours."]}}